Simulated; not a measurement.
{"material": "amorphous SiO₂/largely crystalline HfO₂ with an oxide layer of 75% Ba and 25% Pb", "family": "dipole layers between amorphous silica and largely crystalline hafnia", "design": {"dopant": "Pb", "codopant": "Ba", "share": 75}, "added_cations_1e14_per_cm2": {"Ba": 5.44, "Pb": 1.81}, "method": "Learned potentials made this structure. NEP89 quenched the two films, and PET-MAD relaxed them, and then, with every mass set to 25 u, melted the middle of the stack at 5000 K, held it at 3200 K for 4.5 ps, cooled it to 1400 K in 9 ps and then to 100 K, and relaxed it. r²SCAN at 500 eV (PAW, Γ point, dipole correction) then relaxed it for up to 12 steps, towards 0.12 eV/Å. Atoms tagged 0 stayed where the potentials put them, and those tagged 2 moved as one body. The undoped stacks' and crystalline oxides' values were calculated beforehand in the DFT code, with the same PAW files. A threshold shift is the vacuum step of a blank, which is the same stack with a layer of HfO₂, less this stack's.", "check_against_measurements": "This method missed its check: for six elements, differences between mean shifts were 0.32 V off, where 0.25 was allowed and predicting no change gives 0.44. That supports a large change's direction, and not its size. The other quantities are unchecked. No measured shift was compared for Ba. No measured shift was compared for Pb.", "limits": "There is no silicon channel, gate metal or fixed charge, and the layer was put at the interface by hand. The potentials have no explicit long-range electrostatics. PET-MAD's energies favour large dipoles more than r²SCAN's do, so it probably exaggerates differences between layers. The slab's free faces can set its gap. The melt's height is fixed by an assumed volume for each oxide, which the added thickness mostly repeats.", "note": "This is one small glass. Its step scatters from glass to glass by 0.6 to 1.2 V, depending on the layer, so only the mean of many is a prediction. A state's shares are as the DFT code divides it among the atoms, and another division would give other shares.", "zero_of_the_shifts": "The blank only adds HfO₂ to HfO₂, which should shift nothing, yet its vacuum step lies 0.26 ± 0.05 V from that of the stack with no layer, for an unknown cause. So the zero of these shifts is unsure by about that much, and those from the blank were mostly more negative than the measured ones.", "threshold_shift_of_all_cells_V": {"mean": -1.368, "standard_error": 0.085, "cells": 128, "mean_from_the_stack_with_no_layer": -1.103}, "r2SCAN": {"vacuum_step_hafnia_less_silica_eV": -0.46, "slab_gap_eV": 3.868, "highest_filled_state_shares": {"O": 0.92, "Si": 0.01, "Hf": 0.02, "Pb": 0.04, "Ba": 0.01}, "lowest_empty_state_shares": {"O": 0.42, "Si": 0.01, "Hf": 0.23, "Pb": 0.25, "Ba": 0.09}, "threshold_shift_V": 0.006, "largest_force_left_eV_per_angstrom": 0.087, "dopants": {"Ba": {"effective_coordination_number": 5.94, "oxygen_bond_angstrom": 2.733, "share_of_its_oxygens_on_Si": 0.65, "share_of_its_oxygens_on_Hf": 0.45}, "Pb": {"effective_coordination_number": 3.76, "oxygen_bond_angstrom": 2.352, "share_of_its_oxygens_on_Si": 0.38, "share_of_its_oxygens_on_Hf": 0.62}}, "Si_O_Si_bridges": 43, "oxygens_on_one_Si": 11, "O_O_bonds": 0}, "structure_from_the_learned_potentials": {"cell_angstrom": [10.5, 10.5, 30.0], "elements": "O O Si Si Si O O O Si O O Si O O Si O Si O Si Si O O O O O Si O Si O O O O Si O Si Si O O Si O O O O Si O O O O O O Si O O Si O O O O O O Si O Si O Si Si O O O Si Si O O O O O O O Hf O O Hf O Hf O Hf Hf O Hf O Hf Hf O O Hf O O O Hf O O O O O O Hf O O Hf O O Hf O O Hf O Hf O Hf O Hf Hf Hf O Hf O Hf O O O Hf O O O O O O O O O Hf O O Hf O O O O O O O Pb Ba Ba Pb O Ba Ba Ba Ba", "tags": "1110001110011001101110100001111000000010001001111010111100111110101110002211112111212211122112112221222112211121111121111221221112121211221111121111111111111111", "positions_angstrom": [[5.668, 8.681, 13.865], [9.101, 0.598, 10.845], [0.683, 6.395, 11.243], [5.177, 0.056, 6.962], [10.236, 8.836, 7.348], [8.065, 0.122, 8.661], [0.438, 0.19, 13.368], [2.605, 9.248, 9.892], [7.77, 1.249, 11.524], [1.141, 4.42, 7.742], [4.697, 5.555, 5.782], [1.672, 0.662, 12.454], [7.641, 0.89, 13.052], [2.021, 5.082, 5.377], [1.091, 3.98, 6.175], [1.749, 7.519, 11.777], [5.486, 7.559, 12.754], [6.965, 6.523, 6.925], [8.946, 9.861, 9.789], [4.796, 4.028, 9.344], [1.153, 6.195, 9.656], [5.476, 10.496, 8.525], [7.977, 6.813, 9.271], [4.266, 1.364, 6.563], [8.49, 2.088, 6.932], [3.159, 6.142, 5.907], [2.283, 10.496, 5.592], [5.254, 1.028, 9.714], [0.855, 5.069, 12.11], [1.314, 0.852, 10.817], [7.76, 2.823, 11.092], [9.384, 10.019, 6.552], [2.674, 8.983, 6.105], [4.204, 9.258, 6.683], [2.622, 1.268, 6.575], [8.585, 3.684, 6.589], [8.774, 4.814, 7.769], [2.877, 6.382, 7.495], [2.382, 0.38, 9.684], [6.706, 0.15, 6.356], [2.934, 7.616, 5.224], [1.292, 8.655, 6.937], [2.767, 9.867, 12.455], [8.154, 0.487, 7.083], [1.854, 2.555, 5.997], [8.214, 8.775, 10.698], [3.231, 4.534, 9.415], [5.219, 2.504, 9.097], [2.515, 1.91, 13.032], [9.471, 7.399, 7.155], [6.266, 5.077, 14.199], [7.084, 4.106, 5.998], [8.007, 5.333, 11.244], [8.818, 1.57, 16.223], [6.295, 0.755, 10.9], [5.464, 4.401, 10.787], [10.009, 3.853, 5.742], [5.543, 4.683, 8.145], [4.298, 7.891, 11.651], [9.719, 7.049, 11.442], [8.13, 7.041, 10.88], [5.557, 4.327, 15.451], [2.86, 8.621, 11.406], [2.164, 1.002, 8.135], [6.967, 4.172, 11.468], [2.068, 5.464, 8.558], [7.873, 1.296, 17.619], [3.771, 0.948, 10.337], [6.857, 7.317, 11.944], [8.352, 6.4, 7.788], [6.032, 5.204, 6.672], [10.206, 9.215, 8.929], [9.367, 3.425, 23.132], [1.861, 10.286, 22.513], [10.023, 1.846, 21.227], [7.44, 6.912, 19.446], [0.148, 8.744, 20.511], [1.99, 7.352, 18.866], [3.304, 8.686, 22.962], [9.136, 0.054, 15.702], [7.631, 0.524, 20.63], [0.769, 0.141, 20.707], [9.946, 8.77, 24.776], [5.834, 3.792, 21.86], [1.892, 1.691, 24.438], [3.073, 1.65, 22.775], [6.142, 2.972, 16.925], [5.014, 5.833, 21.907], [8.494, 5.157, 19.379], [4.121, 3.468, 22.928], [8.678, 1.507, 22.927], [3.457, 8.777, 19.177], [2.544, 0.038, 19.389], [6.802, 4.842, 23.672], [5.939, 0.107, 21.802], [9.725, 3.462, 19.278], [9.758, 7.12, 22.891], [7.204, 7.833, 24.703], [5.929, 6.706, 23.751], [5.481, 1.219, 15.93], [9.872, 10.261, 22.637], [1.496, 3.642, 22.638], [1.973, 8.738, 24.592], [6.79, 2.168, 22.496], [4.619, 1.486, 21.171], [0.618, 7.012, 24.352], [1.715, 6.902, 22.653], [2.105, 1.922, 20.953], [3.495, 5.086, 18.939], [2.028, 3.427, 18.909], [1.884, 5.117, 24.661], [3.765, 2.081, 19.436], [7.27, 4.115, 18.186], [2.824, 5.662, 17.111], [8.729, 1.683, 19.448], [6.527, 3.951, 13.034], [8.712, 5.33, 22.893], [5.398, 9.236, 20.064], [0.81, 3.58, 20.607], [10.137, 6.299, 18.658], [0.97, 6.97, 20.637], [3.015, 5.262, 22.952], [0.504, 3.474, 24.332], [2.314, 5.236, 20.727], [8.374, 8.629, 23.298], [9.888, 1.509, 24.62], [5.762, 10.367, 17.306], [10.139, 5.331, 21.105], [7.616, 4.547, 21.118], [7.371, 10.423, 23.296], [0.96, 6.535, 17.118], [9.908, 5.3, 24.673], [10.184, 0.49, 19.012], [5.388, 8.478, 22.514], [7.422, 7.082, 22.211], [2.95, 8.208, 21.075], [3.934, 6.853, 24.013], [4.3, 0.11, 23.2], [0.451, 5.043, 15.929], [4.642, 6.756, 19.152], [5.914, 7.317, 20.659], [5.429, 1.366, 18.599], [4.636, 3.819, 20.191], [0.68, 10.359, 24.226], [0.404, 8.182, 16.265], [7.839, 2.676, 15.555], [4.313, 3.513, 17.778], [7.542, 5.922, 14.609], [4.181, 9.175, 17.332], [6.975, 8.944, 16.845], [5.09, 6.104, 13.527], [1.823, 3.361, 16.468], [9.037, 8.799, 18.187], [5.506, 6.982, 16.484], [0.916, 10.427, 15.634], [10.315, 2.184, 16.36], [5.047, 0.676, 13.493], [9.461, 4.208, 14.026], [3.144, 4.298, 12.469], [8.554, 9.051, 13.7]]}, "structure_after_r2SCAN": {"cell_angstrom": [10.5, 10.5, 30.0], "elements": "O O Si Si Si O O O Si O O Si O O Si O Si O Si Si O O O O O Si O Si O O O O Si O Si Si O O Si O O O O Si O O O O O O Si O O Si O O O O O O Si O Si O Si Si O O O Si Si O O O O O O O Hf O O Hf O Hf O Hf Hf O Hf O Hf Hf O O Hf O O O Hf O O O O O O Hf O O Hf O O Hf O O Hf O Hf O Hf O Hf Hf Hf O Hf O Hf O O O Hf O O O O O O O O O Hf O O Hf O O O O O O O Pb Ba Ba Pb O Ba Ba Ba Ba", "tags": "1110001110011001101110100001111000000010001001111010111100111110101110002211112111212211122112112221222112211121111121111221221112121211221111121111111111111111", "positions_angstrom": [[5.712, 8.892, 13.724], [9.085, 0.707, 10.816], [0.739, 6.424, 11.226], [5.177, 0.056, 6.962], [10.236, 8.836, 7.348], [8.065, 0.122, 8.661], [0.41, 0.418, 13.326], [2.493, 9.282, 9.86], [7.755, 1.341, 11.516], [1.141, 4.42, 7.742], [4.697, 5.555, 5.782], [1.676, 0.779, 12.406], [7.624, 1.023, 13.053], [2.021, 5.082, 5.377], [1.091, 3.98, 6.175], [1.875, 7.483, 11.759], [5.512, 7.779, 12.598], [6.965, 6.523, 6.925], [8.979, 9.925, 9.799], [4.79, 4.06, 9.36], [1.15, 6.22, 9.631], [5.476, 10.496, 8.525], [8.021, 6.885, 9.26], [4.266, 1.364, 6.563], [8.49, 2.088, 6.932], [3.159, 6.142, 5.907], [2.283, 10.496, 5.592], [5.25, 1.023, 9.725], [0.902, 5.098, 12.095], [1.31, 0.958, 10.78], [7.68, 2.914, 11.103], [9.384, 10.019, 6.552], [2.674, 8.983, 6.105], [4.204, 9.258, 6.683], [2.622, 1.268, 6.575], [8.585, 3.684, 6.589], [8.774, 4.814, 7.769], [2.877, 6.382, 7.495], [2.362, 0.412, 9.675], [6.706, 0.15, 6.356], [2.934, 7.616, 5.224], [1.292, 8.655, 6.937], [2.675, 9.919, 12.438], [8.154, 0.487, 7.083], [1.854, 2.555, 5.997], [8.309, 8.841, 10.744], [3.226, 4.558, 9.416], [5.177, 2.522, 9.16], [2.579, 1.99, 12.972], [9.471, 7.399, 7.155], [6.192, 5.422, 14.128], [7.084, 4.106, 5.998], [8.068, 5.41, 11.222], [8.772, 2.193, 16.099], [6.309, 0.777, 10.895], [5.471, 4.506, 10.771], [10.009, 3.853, 5.742], [5.543, 4.683, 8.145], [4.368, 8.155, 11.487], [9.787, 7.091, 11.46], [8.198, 7.121, 10.872], [5.39, 4.769, 15.359], [2.848, 8.706, 11.363], [2.164, 1.002, 8.135], [6.968, 4.305, 11.469], [2.068, 5.464, 8.558], [7.875, 1.931, 17.525], [3.775, 0.89, 10.339], [6.859, 7.379, 11.838], [8.352, 6.4, 7.788], [6.032, 5.204, 6.672], [10.206, 9.215, 8.929], [9.366, 4.26, 22.976], [1.86, 11.121, 22.357], [10.016, 2.672, 21.074], [7.405, 7.679, 19.3], [0.192, 9.552, 20.369], [1.94, 8.11, 18.715], [3.303, 9.521, 22.806], [9.14, 0.672, 15.654], [7.643, 1.324, 20.496], [0.778, 0.962, 20.548], [9.945, 9.604, 24.62], [5.827, 4.618, 21.707], [1.891, 2.526, 24.282], [3.072, 2.484, 22.619], [6.082, 3.534, 16.871], [5.014, 6.662, 21.76], [8.437, 5.916, 19.2], [4.12, 4.303, 22.772], [8.678, 2.342, 22.771], [3.391, 9.52, 19.012], [2.541, 0.826, 19.248], [6.802, 5.677, 23.516], [5.943, 0.95, 21.661], [9.713, 4.267, 19.135], [9.757, 7.954, 22.735], [7.204, 8.668, 24.547], [5.928, 7.541, 23.595], [5.456, 1.736, 15.926], [9.871, 11.096, 22.481], [1.496, 4.476, 22.482], [1.972, 9.572, 24.436], [6.778, 2.984, 22.332], [4.612, 2.316, 21.026], [0.617, 7.847, 24.196], [1.714, 7.736, 22.497], [2.096, 2.746, 20.799], [3.468, 5.869, 18.804], [1.969, 4.241, 18.761], [1.883, 5.952, 24.505], [3.749, 2.867, 19.288], [7.248, 4.757, 18.069], [2.807, 6.426, 16.945], [8.725, 2.493, 19.302], [6.518, 4.234, 13.039], [8.711, 6.164, 22.737], [5.415, 10.055, 19.786], [0.781, 4.389, 20.468], [10.084, 7.075, 18.512], [0.923, 7.743, 20.508], [3.014, 6.097, 22.796], [0.503, 4.309, 24.176], [2.29, 6.06, 20.572], [8.373, 9.464, 23.142], [9.887, 2.344, 24.464], [5.767, 10.957, 17.366], [10.113, 6.138, 20.97], [7.61, 5.347, 20.961], [7.37, 11.258, 23.14], [0.917, 7.263, 16.977], [9.907, 6.135, 24.517], [10.184, 1.3, 18.871], [5.388, 9.312, 22.358], [7.417, 7.924, 22.045], [3.026, 9.002, 20.926], [3.933, 7.688, 23.857], [4.299, 0.945, 23.044], [0.382, 5.753, 15.847], [4.607, 7.539, 19.008], [5.882, 8.14, 20.494], [5.444, 2.161, 18.488], [4.603, 4.64, 20.056], [0.679, 11.194, 24.07], [0.324, 8.879, 16.098], [7.728, 3.242, 15.44], [4.244, 4.229, 17.672], [7.426, 6.328, 14.55], [4.141, 9.852, 17.172], [6.928, 9.566, 16.685], [5.015, 6.376, 13.377], [1.783, 4.098, 16.375], [9.019, 9.56, 18.091], [5.384, 7.611, 16.221], [0.9, 11.089, 15.535], [10.23, 2.913, 16.131], [5.042, 0.855, 13.565], [9.434, 4.721, 13.976], [3.195, 4.416, 12.538], [8.59, 9.319, 13.873]]}, "run_times": ["melt and quench of 2 cells with the learned potential PET-MAD, 64 runs (160 atoms): 2,989 to 5,808 s each on 4 vCPUs (AMD EPYC, Intel Xeon).", "r²SCAN relaxation, 128 runs (160 atoms): 133 to 1,210 s each on 16 vCPUs (AMD EPYC, Intel Xeon).", "HSE06 single point, 4 runs (160 atoms): 426 to 1,100 s each on 16 vCPUs (AMD EPYC, Intel Xeon)."]}